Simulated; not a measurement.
{"formula": "HfCuGe", "space_group": "I4/mmm", "property": "Bader charges", "method": {"name": "r²SCAN, with Bader's analysis of the density", "program": "our DFT code", "known_error": "In our tests on over 100 crystals, our DFT code's and VASP's mean charges of an element differed by 0.01 e in the median, and by about 0.3 e at most, in perchlorates, where our DFT code's match a calculation with all the electrons."}, "notes": ["A Bader charge is not an oxidation state: in a salt it's usually smaller, and in an alloy it also counts how the atoms share the space.", "Our own script averages the atoms' charges, and gives any maximum of the density on a bond between two like atoms of a non-metal or metalloid to those atoms.", "Electrons between the atoms, as in an electride, count as an atom's unless the density has a maximum there.", "The values leave out spin–orbit coupling."], "values": {"mean_charges_e": {"Hf": 1.49, "Cu": -0.22, "Ge": -1.27}, "mean_basin_volumes_Å3": {"Hf": 14.7, "Cu": 13.0, "Ge": 20.0}}, "structure": {"cell": {"a": 3.766, "c": 13.451}, "sites": [["Hf", "4e", 0, 0, 0.1692], ["Cu", "4c", 0, 0.5, 0], ["Ge", "4e", 0, 0, 0.3729]], "relaxed_in": "r²SCAN", "starting_structure": "a calculated one from the Materials Project"}, "ground_state": {"method": "r²SCAN", "program": "our DFT code", "energy_above_hull_meV_per_atom": 0, "magnetic_order": "none"}, "run_times": {"this_property": ["Our DFT code, r²SCAN single point with Bader charges (6 atoms, 1,125 k-points): 11 s on 4 vCPUs (AMD EPYC)."]}}